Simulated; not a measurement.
{"formula": "LaCeAg2O2Se2", "space_group": "P4mm", "property": "refractive index and optical absorption", "method": {"name": "r²SCAN by independent particles, moved to HSE06's gap, without excitons, local fields, phonons or spin–orbit coupling", "program": "dft", "known_error": "We have no test on magnets, and in our tests on 54 other crystals with direct gaps over 1.2 eV, it missed the refractive index measured below the gap by 3% on average."}, "notes": ["Spin–orbit coupling, which is left out, splits a partly filled f shell, and may change the gap and this spectrum markedly.", "The onsets share the error of HSE06's gap. We have no test on such magnets, and in our tests on 44 magnetic insulators of 3d metals HSE06 missed the measured gap by 0.7 eV on average.", "The remaining notes are on the crystal's structure and ground state.", "r²SCAN leaves the 4f electron of trivalent Ce at the Fermi level, which can make an insulator a metal. A partly filled 4f shell has several states in r²SCAN, and a calculation can end in one that is up to 0.1 eV per atom above the lowest.", "Beside the open 4f shell of trivalent Ce, Eu or Yb, the gap in r²SCAN usually opens at the 4f levels, and was 4 to 8 times too narrow in our tests on five oxides.", "r²SCAN can choose the wrong magnetic order, or give one to a crystal that really has none."], "caution": "Some of these results are doubtful; see the notes after them.", "values": {"refractive_index_at_long_wavelengths": 2.37, "electronic_permittivity": 5.62, "refractive_index_at_589_nm": 2.47, "refractive_index_at_589_nm_by_polarisation": {"across c": 2.47, "along c": 2.48}, "birefringence_at_long_wavelengths": 0.026, "birefringence_at_589_nm": 0.047, "abbe_number": null, "onset_of_direct_absorption_at_1_per_μm_eV": 2.88, "onset_above_band_gap_eV": 0.88, "onset_of_direct_absorption_at_10_per_μm_eV": 4.32, "direct_absorption_at_589_nm_per_μm": 0, "efficiency_of_an_ideal_solar_cell_0.5_μm_thick_by_direct_absorption_percent": 6.3}, "structure": {"cell": {"a": 4.111, "c": 9.4}, "sites": [["Ag", "2c", 0.5, 0, 0], ["La", "1a", 0, 0, 0.3736], ["Ce", "1b", 0.5, 0.5, 0.6286], ["O", "2c", 0.5, 0, 0.5035], ["Se", "1a", 0, 0, 0.8029], ["Se", "1b", 0.5, 0.5, 0.199]], "relaxed_in": "r²SCAN", "starting_structure": "a calculated one from the Open Quantum Materials Database"}, "ground_state": {"method": "r²SCAN", "program": "dft", "energy_above_hull_meV_per_atom": 15, "magnetic_order": "antiferromagnetic", "kind_of_order_is_decided_in_this_method": false}, "notes_on_the_results": {"notes": ["Every transition is moved up by 1.98 eV, which makes the least direct gap 2.16 eV, as in HSE06. The band gap in HSE06 is 2.00 eV, and without phonons nothing is absorbed between the two. The spectrum's run in the DFT code moved the transitions up by 1.80 eV, and our own script moved them from there to HSE06's direct gap, keeping their dipoles and finding the change in ε₁ by the Kramers–Kronig relation.", "The transition across r²SCAN's least direct gap is weak: its Kane energy 2|p|²/m is 0.01 eV, as a mean over polarisations (0.02 across c and 0.00 along c). The first transition at that point whose mean Kane energy is 1 eV or more lies 1.50 eV higher.", "Direct absorption that is under 1 per μm, but can still matter in a thick piece, begins at the least direct gap of 2.16 eV.", "Some polarisation reaches 1 per μm at 2.84 eV, and each has done so by 3.64 eV. But they don't all reach it at once until 4.11 eV. By axis, it is first reached at 2.88 eV across c and 2.84 eV along c.", "Up to 9 eV, the mean ε₂, smoothed by 0.1 eV, has peaks of 0.25 at 3.0 eV, 7.8 at 5.8 eV and 7.3 at 7.7 eV.", "The mean index rises by 0.0699 from 656 to 486 nm, for an Abbe number of 21.1, which doesn't count, since the crystal absorbs at or near those wavelengths.", "The mean indices, the absorption, its onsets and the efficiency are from n and k averaged over the three principal polarisations, whose permittivities are the eigenvalues of the complex tensor. The electronic permittivity is the mean of those eigenvalues in the static limit, and so needn't be the mean index squared. At 589 nm the three polarisations have indices of 2.44, 2.48 and 2.49. The calculated state has less symmetry than the space group, so the principal polarisations aren't those that the space group singles out, and this spectrum is that of one domain. A figure across c is from ε averaged over that plane.", "Sunlight (AM1.5G) offers 14.6 mA/cm² above the band gap of 2.00 eV, of which a film 500 nm thick on a mirror, with no reflection at its front, absorbs 4.1 by direct transitions. With only the radiative loss of a perfect absorber with that gap, a film's efficiency would be 6.3%. That is as uncertain as the absorption near the edge.", "The shift exceeds the gap that it corrects, so the strength of the absorption near the edge is uncertain. Where that absorption is strong, the index is uncertain too, even at long wavelengths. In a magnet one shift for all transitions is crude, and those within an ion's own shell, which colour many such crystals, are missing. Its magnetic order, with its orbitals, has less symmetry than the given structure, and so adds to any difference between polarisations. Domains, or warmth, would average that part out. r²SCAN misplaces the f levels of La and Ce, so the transitions from or to them are unreliable.", "The order of its spins splits polarisations that the given structure makes alike, so the spread of the onsets is unsure, and the birefringence may owe something to that order.", "The remaining notes are on the crystal's structure and ground state.", "The magnetic order is undecided, since the states that were compared may fill their orbitals differently."]}, "run_times": {"this_property": ["HSE06 single point with band energies, 2 runs (16 atoms, 32 k-points, bands at 2 k-points, spin-polarised): 5.4 to 13 min each on 16 vCPUs (Intel Xeon).", "PBEsol+U single point (16 atoms, 12 k-points, spin-polarised): 21 s on 4 vCPUs (Intel Xeon).", "PBEsol+U single point (16 atoms, 12 k-points, spin-polarised): 15 s on 16 vCPUs (Intel Xeon).", "PBEsol+U search for the lowest filling of the orbitals (16 atoms, 12 k-points, spin-polarised, light settings): 55 s on 4 vCPUs (Intel Xeon).", "r²SCAN single point with independent-particle optics, 2 runs (16 atoms, 120 k-points, spin-polarised): 1.9 min (1 k-point for the optics, 68 empty bands) and 20 min (110 empty bands, k·p interpolation between the k-points) on 16 vCPUs (Intel Xeon).", "Together these used 11 vCPU-hours.", "Of these, the runs added for an absorption spectrum (methods run: r²SCAN) used 5.8 vCPU-hours.", "A calculation may also rest on runs that weren't added for it."]}}